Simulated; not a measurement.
{"series": "The resistivity of foreign atoms on the Al site of Al2Sc", "what_changes": "the foreign element", "about": "These values are gathered from the members' own records, and the series may have further members that aren't given here. A pair of members is compared in the methods that have both. The methods disagree on it if two put it in opposite orders, each by more than any stated margin, and it's otherwise too close to tell if one is within that margin. Signs are counted likewise. A percentage is null where the mean size is within the margin. Agreement between methods doesn't show that they're right.", "quantities": [{"quantity": "the added resistivity in the dilute limit, in µΩ·cm per at.%, as a mean over directions", "methods_and_checks": ["The cold residual resistivity of a lone relaxed defect, by plane-wave PAW DFT, with no spin–orbit coupling. This method passed its lab check on elemental metals. The main method differed from the measured residual resistivities of 67 solutes and vacancies, in 12 elemental metals, by 30% on average, where our limit for passing is 35%. The 6 vacancies were off by a factor of 1.6 on average (5 too high), and the 12 solutes in cobalt by a factor of 1.6 on average (11 too low). The worst was a magnetic solute, too low by a factor of 4.9 in r²SCAN, but within a quarter in three other functionals. The main method differed from 6 less certain values, among them Ru's only two, by a factor of 2.3 on average. We found no measurement for Rh, Ir or a compound."], "members": [{"member": "C bound to a vacancy on the Al site", "r²SCAN": 23.7, "PBEsol": 23.2, "RPBE": 23.7, "LAK": 24.0}, {"member": "N bound to a vacancy on the Al site", "r²SCAN": 38.8, "PBEsol": 39.2, "RPBE": 39.0, "LAK": 39.0}, {"member": "O bound to a vacancy on the Al site", "r²SCAN": 35.0, "PBEsol": 35.2, "RPBE": 35.3, "LAK": 35.2}, {"member": "Cl bound to a vacancy on the Al site", "r²SCAN": 28.1, "PBEsol": 27.9, "RPBE": 28.1, "LAK": 28.4}], "agreement": {"margin": 0.1, "all methods": {"on_each_member's_sign": {"agree": 4, "disagree": 0}, "on_each_pair's_order": {"agree": 6, "disagree": 0}}, "PBEsol against r²SCAN": {"on_each_member's_sign": {"agree": 4, "disagree": 0}, "on_each_pair's_order": {"agree": 6, "disagree": 0}, "mean_difference": -0.025, "mean_absolute_difference_as_percent_of_the_mean_size": 1.0, "mean_absolute_difference_in_changes_between_members_as_percent_of_their_mean_size": 5.9}, "RPBE against r²SCAN": {"on_each_member's_sign": {"agree": 4, "disagree": 0}, "on_each_pair's_order": {"agree": 6, "disagree": 0}, "mean_difference": 0.125, "mean_absolute_difference_as_percent_of_the_mean_size": 0.4, "mean_absolute_difference_in_changes_between_members_as_percent_of_their_mean_size": 2.1}, "LAK against r²SCAN": {"on_each_member's_sign": {"agree": 4, "disagree": 0}, "on_each_pair's_order": {"agree": 6, "disagree": 0}, "mean_difference": 0.25, "mean_absolute_difference_as_percent_of_the_mean_size": 0.8, "mean_absolute_difference_in_changes_between_members_as_percent_of_their_mean_size": 0.8}}}]}